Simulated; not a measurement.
{"formula": "CuNiS2", "space_group": "P-4m2", "property": "magnetic ground state among collinear orders", "method": {"name": "r²SCAN", "program": "dft", "known_error": "On metals of V to Ni other than oxides and halides in our tests, it told rightly whether a magnet has a net moment or is an antiferromagnet in 82 of 96, made strong magnets' net moments 14% too large on average, and gave moments to 13 of 22 that have no magnetic order. Its competing phases and elements may have used any of our builds. Put on one zero, their energies agreed within 0.13 meV per atom in nine of ten, but about one magnetic run in fifty ended in another state."}, "notes": ["The moments are spins alone, and a site's is that within a sphere whose radius is about 0.4 of its atom's shortest bond.", "Plain r²SCAN's moments in the antiferromagnetic metals that we tested were about right where the measured ones are large, but 1 to 2 μB too high where those are about 2 μB or less. Plain r²SCAN also gives moments, small or large, to many metals that have no magnetic order.", "Without a U, r²SCAN can turn an insulating sulfide or selenide with moments into a metal, as r²SCAN did GaV₄S₈ in our tests, though most such metals had no gap in HSE06 either."], "caution": "Some of these results are doubtful; see the notes after them.", "structure": {"cell": {"a": 3.628, "c": 5.108}, "sites": [["Cu", "1a", 0, 0, 0], ["Ni", "1c", 0.5, 0.5, 0.5], ["S", "2g", 0, 0.5, 0.2608]], "relaxed_in": "r²SCAN", "starting_structure": "a calculated one from the Alexandria database"}, "values": {"magnetic_order": "antiferromagnetic", "kind_of_order_is_decided_in_this_method": true, "net_moment_μB_per_formula_unit": 0.0, "site_moments_μB": {"Ni": [0.95, -0.95]}, "list_of_orders": [{"order": "the ground state's order (spins opposed in all of the Ni–Ni pairs at 3.63 Å, half at 5.11 Å and none at 5.13 Å)", "energy_meV_per_magnetic_atom": -49}, {"order": "spins opposed in all of the Ni–Ni pairs at 3.63 Å, all at 5.11 Å and none at 5.13 Å", "energy_meV_per_magnetic_atom": -48}, {"order": "spins opposed in all of the Ni–Ni pairs at 3.63 Å, none at 5.11 Å and none at 5.13 Å", "energy_meV_per_magnetic_atom": -37}, {"order": "spins opposed in half of the Ni–Ni pairs at 3.63 Å, none at 5.11 Å and all at 5.13 Å", "energy_meV_per_magnetic_atom": -20}, {"order": "parallel spins (0.4 μB on Ni)", "energy_meV_per_magnetic_atom": 0}]}, "ground_state": {"method": "r²SCAN", "program": "dft", "energy_above_hull_meV_per_atom": 32}, "notes_on_the_results": {"notes": ["By their coarse meshes of k-points, the list's energies can be several meV off.", "Another structure of this formula, one from Alexandria in space group Cmc2_1, lies 12 meV per atom below the crystal.", "Spins are opposed in all of the Ni–Ni pairs at 3.63 Å and in half at 5.11 Å.", "This is the lowest state found from 17 collinear starts. The list's distances and energies, per Ni, are from rougher runs with fewer k-points, on one structure close to the final one. With the two compared states relaxed and with the full k-points, this state lies 39 meV per Ni below parallel spins. The list leaves out further states, from −10.0 up."]}}